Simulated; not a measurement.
{"formula": "K3PdSc2O6", "space_group": "C2/m", "property": "refractive index and optical absorption", "method": {"name": "r²SCAN by independent particles, moved to HSE06's gap, without excitons, local fields, phonons or spin–orbit coupling", "program": "dft", "known_error": "We have no test on magnets, and in our tests on 54 other crystals with direct gaps over 1.2 eV, it missed the refractive index measured below the gap by 3% on average."}, "notes": ["In a magnet one shift for all transitions is crude, and those within an ion's own shell, which colour many such crystals, are missing.", "The onsets share the error of HSE06's gap. In our one test on a magnet of a 4d or 5d metal HSE06's gap was about 2 eV wider than the measured one, and in 44 magnetic insulators of 3d metals it missed by 0.7 eV on average.", "The remaining notes are on the crystal's structure and ground state.", "r²SCAN can choose the wrong magnetic order, or give one to a crystal that really has none."], "caution": "The crystal's structure or ground state is in some doubt; see the notes after the results.", "values": {"refractive_index_at_long_wavelengths": 2.04, "electronic_permittivity": 4.18, "refractive_index_at_589_nm": 2.15, "refractive_index_at_589_nm_by_polarisation": {"nearly perpendicular to the ab plane": 2.0, "along b": 2.19, "at 7° from a": 2.23}, "birefringence_at_long_wavelengths": 0.172, "birefringence_at_589_nm": 0.229, "abbe_number": null, "onset_of_direct_absorption_at_1_per_μm_eV": 2.6, "onset_above_band_gap_eV": 0.08, "onset_of_direct_absorption_at_10_per_μm_eV": 2.6, "direct_absorption_at_589_nm_per_μm": 0, "efficiency_of_an_ideal_solar_cell_0.5_μm_thick_by_direct_absorption_percent": 4.0}, "structure": {"cell": {"a": 5.665, "b": 9.464, "c": 6.404, "beta": 108.39}, "sites": [["K", "2a", 0, 0, 0], ["K", "4g", 0, 0.3352, 0], ["Pd", "2d", 0, 0.5, 0.5], ["Sc", "4h", 0, 0.1641, 0.5], ["O", "4i", 0.2041, 0, 0.6946], ["O", "8j", 0.2246, 0.335, 0.6753]], "relaxed_in": "r²SCAN", "starting_structure": "a calculated one from the Alexandria database"}, "ground_state": {"method": "r²SCAN", "program": "dft", "energy_above_hull_meV_per_atom": 51, "magnetic_order": "antiferromagnetic"}, "notes_on_the_results": {"notes": ["Every transition is moved up by 1.30 eV, which makes the least direct gap 2.60 eV, as in HSE06. The band gap in HSE06 is 2.52 eV, and without phonons nothing is absorbed between the two.", "The transition across r²SCAN's least direct gap is weak: its Kane energy 2|p|²/m is 0.04 eV, as a mean over polarisations. No transition at that point up to 3.0 eV higher has a mean Kane energy of 1 eV. But absorption is strong just above that gap, so the transition across the least direct gap doesn't describe the edge.", "The polarisations' onsets lie close together: their spread, from where one reaches 1 per μm to where all do, is 0.02 eV.", "Up to 10 eV, the mean ε₂, smoothed by 0.1 eV, has peaks of 3.2 at 4.5 eV, 3.3 at 5.2 eV and 3.2 at 6.4 eV.", "The mean index rises by 0.2870 from 656 to 486 nm, for an Abbe number of 4.0, which doesn't count, since the crystal absorbs at or near those wavelengths.", "Sunlight (AM1.5G) offers 5.9 mA/cm² above the band gap of 2.52 eV, of which a film 500 nm thick on a mirror, with no reflection at its front, absorbs 2.0 by direct transitions. With only the radiative loss of a perfect absorber with that gap, a film's efficiency would be 4.0%.", "The remaining notes are on the crystal's structure and ground state.", "Without a U, the gap in r²SCAN of a compound with moments on an open d shell can be several times too narrow."]}, "run_times": {"this_property": ["HSE06 single point with band energies (24 atoms, 30 k-points, bands at 7 k-points, spin-polarised): 85 s on 16 vCPUs (Intel Xeon).", "r²SCAN single point with independent-particle optics (24 atoms, 147 k-points, 204 bands, k·p interpolation between the k-points, spin-polarised): 2.4 min on 16 vCPUs (Intel Xeon).", "r²SCAN single point with independent-particle optics (24 atoms, 147 k-points, 1 k-point for the optics, 61 empty bands, spin-polarised): 88 s on 16 vCPUs (Intel Xeon).", "Together these used 85 vCPU-minutes."]}}